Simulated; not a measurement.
{"formula": "RaSr4Se5", "space_group": "C2/m", "property": "refractive index and optical absorption", "method": {"name": "r²SCAN+rVV10 by independent particles, moved to HSE06's gap, without excitons, local fields, phonons or spin–orbit coupling", "program": "dft", "known_error": "In our tests on 54 crystals with direct gaps over 1.2 eV, it missed the refractive index measured below the gap by 3% on average, while Abbe numbers were about a quarter too high, and absorption near the edge was often only half the measured."}, "notes": ["The onsets share the error of HSE06's gap. In our tests on 150 semiconductors to which it gave 1 to 4 eV, HSE06 missed the measured gap by 0.3 eV on average, and was up to about 1 eV too narrow in ionic ones.", "Coordinates of k are in the reciprocal axes of the conventional cell.", "The remaining notes are on the crystal's structure and ground state.", "Nearly all the compounds of Ra from which the hull is built are copies of like elements' compounds, so a missing competing phase is likelier than usual.", "The gap in r²SCAN+rVV10 is typically 20 to 30% too narrow, by our tests.", "With spin–orbit coupling a gap in r²SCAN+rVV10 is usually too narrow, so it needn't be nearer the real one than the gap without."], "caution": "Some of these results are doubtful; see the notes after them.", "values": {"refractive_index_at_long_wavelengths": 2.17, "electronic_permittivity": 4.72, "refractive_index_at_589_nm": 2.28, "birefringence_at_long_wavelengths": 0.004, "birefringence_at_589_nm": 0.006, "abbe_number": 14, "onset_of_direct_absorption_at_1_per_μm_eV": 3.47, "onset_above_band_gap_eV": 0.46, "onset_of_direct_absorption_at_10_per_μm_eV": 3.71, "direct_absorption_at_589_nm_per_μm": 0, "efficiency_of_an_ideal_solar_cell_0.5_μm_thick_by_direct_absorption_percent": 1.2}, "structure": {"cell": {"a": 14.921, "b": 4.488, "c": 11.04, "beta": 119.52}, "sites": [["Ra", "2a", 0, 0, 0], ["Sr", "4i", 0.2007, 0, 0.7943], ["Sr", "4i", 0.402, 0, 0.5986], ["Se", "2c", 0, 0, 0.5], ["Se", "4i", 0.2043, 0, 0.3113], ["Se", "4i", 0.3921, 0, 0.108]], "relaxed_in": "r²SCAN+rVV10", "starting_structure": "a guess, made by putting other elements into another crystal's structure, with its cell estimated from like compounds, by learned potentials and a fit to DFT's volumes"}, "ground_state": {"method": "r²SCAN+rVV10", "program": "dft", "energy_above_hull_meV_per_atom": 22, "magnetic_order": "none"}, "notes_on_the_results": {"notes": ["Every transition is moved up by 0.52 eV, which makes the least direct gap 3.45 eV, as in HSE06. The band gap in HSE06 is 3.02 eV, and without phonons nothing is absorbed between the two.", "The transition across r²SCAN+rVV10's least direct gap, at the zone-boundary point k = (0.5, 0.5, 0), is allowed: its Kane energy 2|p|²/m is 1.30 eV, as a mean over polarisations. Another strong transition lies only 0.05 eV higher, and isn't counted.", "The polarisations' onsets lie close together: their spread, from where one reaches 1 per μm to where all do, is 0.04 eV.", "Up to 10 eV, the mean ε₂, smoothed by 0.1 eV, has a peak of 7.1 at 6.6 eV.", "Sunlight (AM1.5G) offers 1.8 mA/cm² above the band gap of 3.02 eV, of which a film 500 nm thick on a mirror, with no reflection at its front, absorbs 0.5 by direct transitions. With only the radiative loss of a perfect absorber with that gap, a film's efficiency would be 1.2%. With so indirect a gap a real film also absorbs with a phonon's help, as silicon does, and could be far more efficient.", "Spin–orbit coupling, which is left out, narrows the least direct gap by 0.16 eV, and may move the onsets by as much."]}, "run_times": {"this_property": ["HSE06 single point with band energies (10 atoms, 30 k-points, bands at 3 k-points): 25 s on 32 vCPUs (Intel Xeon).", "r²SCAN+rVV10 single point with independent-particle optics, 2 runs (10 atoms, 81 k-points): 83 s (1 k-point for the optics, 49 empty bands) and 31 min (81 empty bands, k·p interpolation between the k-points) on 4 vCPUs (Intel Xeon).", "Together these used 2.4 vCPU-hours."]}}